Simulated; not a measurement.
{"formula": "La4AsSe3", "space_group": "I4/mmm", "property": "plasma frequency and Fermi velocity", "method": {"name": "r²SCAN+rVV10", "program": "The DFT code and BoltzTraP2 26.3.1", "known_error": "In our tests on 28 metals, its plasma frequencies missed the measured ones by 13% in the median and were mostly too high, most of all in the magnets Fe and FeSn, at 1.7 and 2.6 times the measured."}, "notes": ["BoltzTraP2 interpolated the bands from 1590 irreducible k-points. The sums over the Fermi surface are at 300 K, without spin–orbit coupling. The plasma frequency is Drude's, unscreened. All electrons are taken to have one mean free path λ, which isn't calculated. Correlations that make electrons heavier are left out."], "structure": {"cell": {"a": 6.103, "c": 12.201}, "sites": [["La", "4c", 0, 0.5, 0], ["La", "4e", 0, 0, 0.2462], ["As", "2a", 0, 0, 0], ["Se", "2b", 0, 0, 0.5], ["Se", "4d", 0, 0.5, 0.25]], "relaxed_in": "r²SCAN+rVV10", "starting_structure": "a calculated one from the Alexandria database"}, "values": {"plasma_frequency_eV": 4.75, "rms_fermi_velocity_1e5_m_per_s": 7.21, "resistivity_times_mean_free_path_1e-16_ohm_m2": 16.1, "lowest_plasma_frequency_eV": 4.5, "highest_plasma_frequency_eV": 4.87, "resistivity_times_mean_free_path_along_best_axis_1e-16_ohm_m2": 15.2, "resistivity_times_mean_free_path_along_worst_axis_1e-16_ohm_m2": 18.2}, "ground_state": {"method": "r²SCAN+rVV10", "program": "dft", "energy_above_hull_meV_per_atom": 2, "magnetic_order": "none"}, "notes_on_the_results": {"notes": ["The plasma frequency is 4.87 eV in the ab plane and 4.50 along c, with a root mean square of 4.75. On their own k-mesh, these sums have 0.47 states per eV and atom at the Fermi level.", "The resistivity times λ is 15.2 × 10⁻¹⁶ Ω m² in the ab plane and 18.2 along c, with a harmonic mean of 16.1."]}, "run_times": {"this_property": ["r²SCAN+rVV10 single point with band energies (8 atoms, 200 k-points, bands at 46 k-points): 20 s on 4 vCPUs (AMD EPYC).", "r²SCAN+rVV10 single point with band energies, 6 runs (8 atoms, 200 k-points): from 12 s (bands at 100 k-points) to 45 s (bands at 1,590 k-points) on 16 vCPUs (AMD EPYC), summing to 2.2 min.", "BoltzTraP2, band interpolation and Boltzmann transport, 4 runs (8 atoms, 6 bands): from 5 s (100 irreducible k-points) to 17 s (1,590 irreducible k-points) on 4 vCPUs (AMD EPYC), summing to 37 s.", "Together these used 39 vCPU-minutes."]}}